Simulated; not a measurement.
{"kind": "the pinning of a ferroelectric domain wall by a point defect", "material": "PbTiO₃", "phase": "the tetragonal perovskite (P4mm), whose non-polar parent is cubic", "condition": "a bulk crystal with a and b held at SrTiO₃'s measured lattice constant (doi:10.1007/s002690000103) and c relaxed, as in an epitaxial film", "wall": "180° wall on (100)", "defect": "Fe in place of Ti paired with a vacancy of O, with a charge of +1", "site": "at (0.5, 0.5, 0.5) and (0.5, 0.5, 0) of the non-polar parent's cell", "method": "Plane-wave PAW DFT at 0 K, with no applied field and no zero-point energy, in our DFT code, whose builds are named with the runs below. The main method is r²SCAN+rVV10, on whose forces the structures were relaxed. The periodic cell has 180 sites and two walls, and is 35 Å long. Its vectors are held at the clean cell's, midway through a step. The defect repeats every 7.8 Å along the wall, one to 65 Å², and every energy is for that area. A uniform background balances its charge, with no correction. Its images make a charged sheet, whose field can attract a wall that is more polarisable than a domain. One wall was put at 4 places, 3.9 Å apart. At each, the defect began on its own site, wherever the switching had carried that, and its diffusion wasn't searched. Deep in a domain the defect lies 9.8 Å or more from either wall. Each time DFT relaxed it, the learned potential PET-MAD then relaxed 11 shaken copies, and DFT tried the lowest other forms that it found, and those from the wall's other places, if any. A wall's stated distance leaves out any slide or lean of under a fifth of a step. At its lowest place, the host's moves and any empty site count from a clean cell whose wall lies only about there, which can shift them by 0.1 Å or more. A climbing elastic band joins each place to the next. It began on the clean wall's path, and on another too where PET-MAD found a lower one from other orders of the moving rows. The wall was held flat, so that all the rows of atoms in one plane reverse together, and PET-MAD proposed the band's steps. A wall that moves row by row meets lower barriers. The values in r²SCAN, PBEsol, LDA and HSE06 are single points on the main method's structures, which tend to agree better than separate relaxations would. In one test such points' barriers in the LDA and HSE06 changed by 15 mJ/m² with the cell's length, or about a fifth of a typical 180° wall's. Our DFT code's energies are on a shifted 3×3×1 k-mesh, where the relaxations and the images of the bands had 2×2×1, at a cutoff of 540 eV (510 in HSE06). Its search for lower electronic states was on for each of those points, and the defect's were spin-polarised.", "numerical_checks": "For 55 cases in AlN, GaN and ZnO, a cell of 1.5 or 2 times the area, with longer columns, changed 54 bindings by 0.012 eV on average (7% of their mean size, and 0.15 eV at most, though some under 0.04 eV rose by half or more), and one by 0.22 eV, or 46% (GaN's N vacancy with a charge of +3, which took another form in the wider cell). But the barrier through the defect, less the clean wall's, fell in 46 of the 47 that have one, on average by about 100% of its mean size, and in nine enough to change its sign. For three defects in PbTiO₃, at 2.25 times the area, those two changes were 27% and 87%. For six at HfO₂'s Pbca wall, at twice the area, they were 7% and 104%, and for a charged vacancy the second changed sign. At another of HfO₂'s (010) walls three bindings fell by 8 to 38%, most for a charged vacancy that had held the wall partway through a step. So barriers, and such bindings, hold only for the cell that is named. Other walls of fluorites, and the niobates, hadn't been compared so. In 16 cases VASP's bindings on the same structures differed by 4% on average. Three times as many shaken copies changed none of 15 defects in AlN, HfO₂ and PbTiO₃ by over 1 meV, but shakes can miss a lower form altogether. Only fluorites can have had such starts, and the method says if they did. ", "series": ["The 180° wall on (100), in PbTiO₃, a bulk crystal with a and b held at SrTiO₃'s measured lattice constant (doi:10.1007/s002690000103) and c relaxed, as in an epitaxial film, with a defect at (0.5, 0.5, 0.5) and (0.5, 0.5, 0) of the non-polar parent's cell, in a supercell of 180 sites, changing the defect"], "lab_check": "No measured barrier or binding energy was found, nor any directly measured wall energy, so those are unchecked. The check on walls' widths was missed. In the main method PbTiO₃'s 90° wall has a width 2ξ of 3.5 Å, against 10 to 15 Å imaged at room temperature (65 to 77% less), and its energy of 70 mJ/m² is 40% above an estimate from those images (both as quoted in arXiv:cond-mat/0109257). Its 180° wall on SrTiO₃'s lattice goes from −90% to +90% in 1.4 cells, against 2 to 3 (arXiv:2209.01912). BaTiO₃'s 90° wall couldn't be compared, since its unstrained tetragonal phase is unstable at 0 K. PbTiO₃'s c/a is 1.086 in the main method and 1.167 in plain r²SCAN, against 1.064 at room temperature (2 and 10% more; doi:10.1107/S2052520616005114). Fe paired with an oxygen vacancy pins walls more than Nb does, as the hardening of PZT suggests (PMC5458888).", "frame": "The wall lies in the xy plane, with the domain A above it and B below, and a step moves it upwards, so that B grows. From the non-polar parent, A's cations are shifted against its anions towards +x, and B's towards −x, and at a 90° wall both towards +z as well. A row is a line of atoms along x.", "meanings": "The binding energy is how far the lowest of the wall's places lies below the defect deep in the domain that it prefers. It's about zero or negative for a defect that repels the wall. The highest climb is the largest rise from any place to a later one as the wall passes, where steps beyond those calculated are taken to have the clean barrier.", "binding_energy_eV": {"r²SCAN+rVV10": 0.171, "r²SCAN": 0.178, "PBEsol": 0.156, "LDA": 0.185, "HSE06": 0.211}, "energy_deep_in_B_less_that_deep_in_A_eV": {"r²SCAN+rVV10": -0.118, "r²SCAN": -0.118, "PBEsol": -0.104, "LDA": -0.109, "HSE06": -0.116}, "clean_wall's_barrier_eV": {"r²SCAN+rVV10": 0.335, "r²SCAN": 0.348, "PBEsol": 0.336, "LDA": 0.379, "HSE06": 0.417}, "barrier_of_the_step_through_the_defect_upwards_and_downwards_eV": {"r²SCAN+rVV10": [0.188, 0.192], "r²SCAN": [0.199, 0.202], "PBEsol": [0.191, 0.19], "LDA": [0.231, 0.229], "HSE06": [0.263, 0.264]}, "highest_climb_to_pass_the_defect_upwards_and_downwards_eV": {"r²SCAN+rVV10": [0.509, 0.624], "r²SCAN": [0.529, 0.644], "PBEsol": [0.492, 0.596], "LDA": [0.574, 0.673], "HSE06": [0.643, 0.745]}, "agreement": "The methods agree on the sign of the defect's binding energy to the wall, and span 26% of the largest value. The methods agree on the sign of the barrier of the step through the defect, as the mean of its two directions, less the clean wall's, and span 6% of the largest value. The methods agree on the sign of the highest climb to pass the defect, in the harder direction, less the clean wall's barrier, and span 21% of the largest value.", "as_the_wall_passes": {"states": ["defect deep in A", "wall 5.9 Å below the pair's middle", "top of band 1", "wall 1.0 Å below the pair's middle", "top of band 2", "wall 1.0 Å above the pair's middle", "top of band 3", "wall 5.9 Å above the pair's middle", "defect deep in B"], "energies_eV": {"r²SCAN+rVV10": [0.0, -0.003, 0.283, -0.287, -0.098, -0.29, 0.219, -0.117, -0.118], "r²SCAN": [0.0, -0.003, 0.297, -0.293, -0.094, -0.295, 0.234, -0.117, -0.118], "PBEsol": [0.0, -0.003, 0.287, -0.26, -0.069, -0.259, 0.228, -0.102, -0.104], "LDA": [0.0, 0.0, 0.344, -0.294, -0.063, -0.291, 0.279, -0.107, -0.109], "HSE06": [0.0, -0.005, 0.377, -0.327, -0.064, -0.328, 0.315, -0.119, -0.116]}}, "in_r²SCAN+rVV10": {"clean_wall_energy_mJ_per_m2": 177, "single_domain": {"lattice_Å": {"a": 3.905, "c": 4.133}, "tensile_stress_GPa": {"a": 1.4, "c": 0.0}, "change_of_polarisation_as_the_wall_passes_by_Berry_phases_µC_per_cm2": 180.6}, "deep_in_A": {"Fe in place of Ti": {"distances_to_the_nearest_counter_ions_Å": [1.86, 1.98, 1.99, 1.99, 1.99, 4.2], "Bader_charge": 1.82, "moment_µB": 4.02}, "a vacancy of O": {"distances_of_the_nearest_counter_ions_from_the_empty_site_Å": [2.25, 2.37, 2.84, 2.84, 2.84, 2.84]}, "from_the_first_part_to_the_second_Å": [-2.37, 0.0, 0.0], "furthest_move_of_a_host_atom": "Ti, by 0.47 Å"}, "deep_in_B": {"Fe in place of Ti": {"distances_to_the_nearest_counter_ions_Å": [1.94, 1.96, 1.96, 1.96, 1.97, 4.34], "Bader_charge": 1.8, "moment_µB": 4.02}, "a vacancy of O": {"distances_of_the_nearest_counter_ions_from_the_empty_site_Å": [2.16, 2.4, 2.86, 2.86, 2.86, 2.87]}, "from_the_first_part_to_the_second_Å": [-2.16, 0.0, 0.0], "furthest_move_of_a_host_atom": "O, by 0.13 Å"}, "at_the_lowest_of_the_wall's_places": {"Fe in place of Ti": {"distances_to_the_nearest_counter_ions_Å": [1.91, 1.96, 1.96, 1.97, 2.0, 4.12], "Bader_charge": 1.81, "moment_µB": 4.02}, "a vacancy of O": {"distances_of_the_nearest_counter_ions_from_the_empty_site_Å": [2.16, 2.42, 2.8, 2.83, 2.84, 2.87]}, "from_the_first_part_to_the_second_Å": [-2.16, -0.03, -0.02], "furthest_move_of_a_host_atom": "Pb, by 0.30 Å"}}, "from_the_last_filled_level_to_the_first_empty_one_on_the_k-mesh_deep_in_A_deep_in_B_and_at_the_lowest_place_eV": {"r²SCAN+rVV10": [1.79, 1.44, 1.45], "HSE06": [3.12, 2.95, 2.96], "with_the_walls_and_no_defect": {"r²SCAN+rVV10": 2.45, "HSE06": 3.34}}, "structure_in_r²SCAN+rVV10": {"about": "The atoms within 3.9 Å of the first-named part of the defect at the lowest of the wall's places, in Å from it.", "atoms": ["Fe 0.000 0.000 0.000", "O 1.909 0.000 -0.010", "O -0.225 -1.950 -0.035", "O -0.226 1.950 -0.035", "O -0.502 -0.001 1.901", "O -0.110 0.001 -1.995", "Pb 1.498 -2.008 -2.023", "Pb 1.499 2.008 -2.023", "Pb -1.990 1.980 1.970", "Pb -1.991 -1.984 1.969", "Pb 2.096 2.036 2.051", "Pb 2.094 -2.041 2.051", "Ti 3.685 -0.001 -0.019", "Pb -2.592 -2.001 -2.013", "Pb -2.591 2.001 -2.013", "Ti -0.067 -0.002 3.854"]}, "notes_on_the_results": {"doubts": ["Deep in A the defect shifted 1 of the rows beside it by over a third of a reversal."]}, "run_times": ["r²SCAN+rVV10 relaxation of the unit cell in our DFT code, with starts or steps proposed by the learned potential PET-MAD, and its Berry phases, 2 runs (5 atoms): 31 to 37 s each on 8 vCPUs (AMD EPYC).", "r²SCAN+rVV10 relaxations and elastic bands of a clean wall in our DFT code, with starts or steps proposed by the learned potential PET-MAD (45 atoms): 1,074 s on 8 vCPUs (AMD EPYC).", "r²SCAN+rVV10 single points in our DFT code, with a search for lower electronic states (45 atoms): 263 s on 8 vCPUs (AMD EPYC).", "r²SCAN+rVV10 relaxations and elastic bands of the clean wall in the defect's cell, in our DFT code, with starts or steps proposed by the learned potential PET-MAD (180 atoms): 1,722 s on 60 vCPUs (Intel Xeon).", "r²SCAN+rVV10 relaxations of the defect with the wall at one place, in our DFT code, with starts or steps proposed by the learned potential PET-MAD, 6 runs (179 atoms): 270 to 365 s each on 32 vCPUs (AMD EPYC).", "r²SCAN+rVV10 relaxations in our DFT code, where the defect's forms at the wall's places differed, from each other's (179 atoms): 306 s on 32 vCPUs (AMD EPYC).", "r²SCAN+rVV10 elastic bands of one step of the wall, in our DFT code, with starts or steps proposed by the learned potential PET-MAD, 3 runs (179 atoms): 868 to 986 s each on 32 vCPUs (AMD EPYC).", "r²SCAN+rVV10 single points in our DFT code, with a search for lower electronic states, 2 runs (179 to 180 atoms): 710 to 7,506 s each on 32 vCPUs (AMD EPYC, Intel Xeon).", "r²SCAN single points in our DFT code, with a search for lower electronic states, 2 runs (179 to 180 atoms): 1,434 to 4,917 s each on 32 vCPUs (Intel Xeon).", "PBEsol single points in our DFT code, with a search for lower electronic states, 2 runs (179 to 180 atoms): 201 to 2,281 s each on 32 vCPUs (AMD EPYC).", "LDA single points in our DFT code, with a search for lower electronic states, 2 runs (179 to 180 atoms): 317 to 2,026 s each on 32 vCPUs (AMD EPYC).", "HSE06 single points in our DFT code, with a search for lower electronic states, 2 runs (179 to 180 atoms): 248 to 1,162 s each on one H100."]}